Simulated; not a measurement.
{"material": "amorphous SiO₂/largely crystalline HfO₂ with an oxide layer of 50% Ba and 50% Te", "family": "dipole layers between amorphous silica and largely crystalline hafnia", "design": {"dopant": "Te", "codopant": "Ba", "share": 50}, "added_cations_1e14_per_cm2": {"Ba": 3.63, "Te": 3.63}, "method": "Learned potentials made this structure. NEP89 quenched the two films, and PET-MAD relaxed them, and then, with every mass set to 25 u, melted the middle of the stack at 5000 K, held it at 3200 K for 4.5 ps, cooled it to 1400 K in 9 ps and then to 100 K, and relaxed it. r²SCAN at 500 eV (PAW, Γ point, dipole correction) then relaxed it for up to 12 steps, towards 0.12 eV/Å. Atoms tagged 0 stayed where the potentials put them, and those tagged 2 moved as one body. The undoped stacks' and crystalline oxides' values were calculated beforehand in the DFT code, with the same PAW files. A threshold shift is the vacuum step of a blank, which is the same stack with a layer of HfO₂, less this stack's.", "check_against_measurements": "This method missed its check: for six elements, differences between mean shifts were 0.32 V off, where 0.25 was allowed and predicting no change gives 0.44. That supports a large change's direction, and not its size. The other quantities are unchecked. No measured shift was compared for Ba. No measured shift was compared for Te.", "limits": "There is no silicon channel, gate metal or fixed charge, and the layer was put at the interface by hand. The potentials have no explicit long-range electrostatics. PET-MAD's energies favour large dipoles more than r²SCAN's do, so it probably exaggerates differences between layers. The slab's free faces can set its gap. The melt's height is fixed by an assumed volume for each oxide, which the added thickness mostly repeats.", "note": "This is one small glass. Its step scatters from glass to glass by 0.6 to 1.2 V, depending on the layer, so only the mean of many is a prediction. A state's shares are as the DFT code divides it among the atoms, and another division would give other shares.", "zero_of_the_shifts": "The blank only adds HfO₂ to HfO₂, which should shift nothing, yet its vacuum step lies 0.26 ± 0.05 V from that of the stack with no layer, for an unknown cause. So the zero of these shifts is unsure by about that much, and those from the blank were mostly more negative than the measured ones.", "threshold_shift_of_all_cells_V": {"mean": -1.042, "standard_error": 0.08, "cells": 127, "mean_from_the_stack_with_no_layer": -0.766}, "r2SCAN": {"vacuum_step_hafnia_less_silica_eV": -1.145, "slab_gap_eV": 3.045, "highest_filled_state_shares": {"Si": 0.04, "O": 0.95, "Hf": 0.0, "Te": 0.0, "Ba": 0.02}, "lowest_empty_state_shares": {"Si": 0.04, "O": 0.43, "Hf": 0.02, "Te": 0.51, "Ba": 0.01}, "threshold_shift_V": -0.328, "largest_force_left_eV_per_angstrom": 0.21, "dopants": {"Ba": {"effective_coordination_number": 5.33, "oxygen_bond_angstrom": 2.709, "share_of_its_oxygens_on_Si": 0.4, "share_of_its_oxygens_on_Hf": 0.55}, "Te": {"effective_coordination_number": 3.17, "oxygen_bond_angstrom": 1.917, "share_of_its_oxygens_on_Si": 0.33, "share_of_its_oxygens_on_Hf": 0.42}}, "Si_O_Si_bridges": 43, "oxygens_on_one_Si": 10, "O_O_bonds": 0}, "structure_from_the_learned_potentials": {"cell_angstrom": [10.5, 10.5, 30.0], "elements": "Si Si O O O O O Si O O Si O O O Si O O O Si O O Si Si O O O O Si O O O O Si O Si O Si O Si O O O O O Si O Si Si Si O O Si Si O O O O O O Si O O O O O Si O Si Si O Si O O O O Hf O Hf Hf Hf O O O O O O Hf Hf Hf O O O Hf Hf Hf O O O O O Hf O O O O Hf Hf O O Hf O Hf O O O Hf Hf O O O Hf Hf O O Hf O Hf Hf O Hf O Hf O O O O O O O O O O O O Te O O O Ba O Ba O O O O Te O Ba O Te O Te O Ba", "tags": "00011101010000001100100100011011000111101101111110000000010110110001011022212212211211211212211211212222111122221212121212111122212211111111222211111111111111111111", "positions_angstrom": [[7.484, 8.54, 6.265], [7.099, 0.85, 6.254], [1.597, 6.34, 5.923], [5.193, 0.432, 12.19], [5.268, 4.698, 12.094], [4.238, 8.84, 13.44], [4.735, 9.194, 8.932], [2.235, 7.485, 11.242], [6.748, 2.186, 5.387], [0.488, 0.696, 11.384], [2.865, 2.581, 6.39], [6.34, 3.605, 7.498], [8.898, 7.745, 6.312], [1.711, 3.65, 5.953], [1.023, 4.974, 6.564], [5.766, 0.5, 7.153], [3.616, 6.604, 11.616], [7.949, 4.606, 12.03], [5.43, 6.338, 6.028], [4.28, 2.982, 5.75], [6.503, 2.508, 11.204], [6.027, 9.98, 8.404], [9.657, 0.68, 8.084], [9.767, 2.874, 11.293], [5.428, 6.012, 7.644], [2.886, 7.628, 7.88], [1.308, 4.886, 8.166], [3.75, 4.963, 11.487], [1.659, 6.39, 10.192], [9.919, 5.189, 6.372], [6.457, 0.297, 9.777], [0.058, 10.307, 13.8], [6.574, 5.019, 8.28], [10.076, 2.051, 8.878], [5.82, 3.424, 5.957], [1.727, 2.633, 10.229], [5.586, 1.208, 10.826], [4.497, 0.605, 14.843], [1.092, 0.742, 12.924], [6.456, 7.503, 5.599], [4.213, 1.709, 10.137], [9.881, 5.26, 10.263], [7.07, 8.876, 7.813], [1.152, 7.888, 12.294], [6.562, 4.113, 11.302], [6.566, 4.813, 9.854], [9.517, 4.412, 11.601], [4.189, 0.014, 13.421], [10.28, 10.093, 15.425], [3.097, 2.569, 7.989], [2.08, 8.963, 5.793], [1.762, 10.338, 6.624], [2.645, 7.499, 6.275], [8.332, 1.097, 7.273], [2.472, 10.2, 8.068], [7.482, 9.965, 5.453], [10.321, 6.966, 8.323], [2.632, 8.762, 10.308], [4.007, 6.961, 5.586], [0.551, 5.826, 9.247], [2.629, 0.311, 12.956], [2.395, 1.121, 5.869], [9.471, 10.074, 9.209], [3.73, 4.297, 9.996], [0.201, 0.15, 6.953], [9.241, 6.435, 7.202], [7.943, 5.784, 7.893], [0.26, 2.0, 10.36], [3.154, 8.936, 8.801], [4.284, 5.568, 20.039], [3.183, 2.815, 9.562], [5.884, 4.93, 5.301], [5.647, 4.255, 22.683], [5.65, 7.756, 22.676], [8.175, 0.762, 22.877], [10.491, 7.91, 20.636], [8.172, 7.76, 22.874], [4.391, 0.755, 24.26], [0.915, 0.587, 20.485], [9.64, 4.258, 24.272], [2.921, 7.752, 22.867], [6.301, 4.154, 15.953], [2.757, 0.828, 19.546], [0.4, 0.768, 22.679], [10.368, 4.858, 12.941], [1.668, 6.224, 21.124], [4.392, 4.254, 24.265], [10.006, 1.7, 17.885], [0.92, 4.713, 17.291], [5.681, 2.508, 24.64], [10.454, 6.435, 16.832], [0.396, 4.256, 22.689], [9.641, 7.759, 24.261], [8.202, 5.782, 19.12], [0.312, 4.266, 20.515], [3.241, 2.501, 24.695], [4.25, 3.061, 17.668], [7.129, 2.514, 21.089], [0.432, 9.51, 24.623], [1.779, 4.572, 19.191], [1.809, 9.506, 23.156], [0.398, 7.754, 22.678], [2.925, 0.759, 22.869], [3.242, 9.504, 24.681], [1.351, 7.805, 19.049], [8.213, 0.895, 20.485], [5.686, 4.231, 20.588], [3.899, 7.611, 18.217], [8.491, 6.014, 24.693], [9.644, 0.76, 24.263], [5.651, 0.766, 22.681], [1.805, 2.506, 23.169], [9.701, 5.953, 20.624], [5.68, 9.507, 24.627], [1.367, 2.612, 17.705], [7.057, 6.008, 23.165], [2.93, 2.821, 19.275], [8.172, 4.259, 22.886], [0.939, 2.266, 13.518], [3.242, 6.008, 24.691], [3.166, 7.336, 20.168], [7.059, 9.51, 23.164], [8.169, 1.039, 18.505], [9.963, 2.166, 20.136], [4.868, 0.291, 20.479], [5.314, 0.35, 18.618], [4.389, 7.753, 24.255], [1.804, 6.003, 23.168], [8.493, 9.509, 24.692], [0.09, 8.242, 17.51], [0.431, 6.01, 24.639], [7.057, 2.51, 23.171], [4.531, 2.546, 20.452], [7.239, 6.539, 17.61], [6.809, 10.005, 20.844], [9.687, 4.314, 18.537], [7.065, 5.73, 20.796], [4.158, 8.968, 20.582], [9.158, 7.831, 18.96], [1.711, 2.639, 21.028], [8.493, 2.508, 24.699], [5.68, 6.007, 24.632], [0.433, 2.505, 24.642], [2.921, 4.255, 22.883], [1.347, 4.061, 13.949], [9.898, 1.047, 16.022], [6.684, 4.029, 18.75], [0.358, 0.065, 18.524], [7.0, 9.132, 17.821], [6.754, 7.39, 13.703], [9.525, 8.846, 11.204], [2.711, 5.542, 16.652], [9.184, 9.009, 16.01], [1.115, 9.411, 16.106], [0.132, 4.046, 15.53], [6.114, 2.872, 17.278], [1.602, 9.284, 21.101], [8.268, 5.832, 15.29], [9.634, 9.87, 20.764], [4.951, 7.153, 13.893], [4.915, 7.413, 15.861], [4.451, 6.088, 17.27], [2.623, 4.231, 12.353], [3.274, 0.025, 16.987]]}, "structure_after_r2SCAN": {"cell_angstrom": [10.5, 10.5, 30.0], "elements": "Si Si O O O O O Si O O Si O O O Si O O O Si O O Si Si O O O O Si O O O O Si O Si O Si O Si O O O O O Si O Si Si Si O O Si Si O O O O O O Si O O O O O Si O Si Si O Si O O O O Hf O Hf Hf Hf O O O O O O Hf Hf Hf O O O Hf Hf Hf O O O O O Hf O O O O Hf Hf O O Hf O Hf O O O Hf Hf O O O Hf Hf O O Hf O Hf Hf O Hf O Hf O O O O O O O O O O O O Te O O O Ba O Ba O O O O Te O Ba O Te O Te O Ba", "tags": "00011101010000001100100100011011000111101101111110000000010110110001011022212212211211211212211211212222111122221212121212111122212211111111222211111111111111111111", "positions_angstrom": [[7.484, 8.54, 6.265], [7.099, 0.85, 6.254], [1.597, 6.34, 5.923], [5.422, 0.495, 12.114], [5.325, 4.716, 12.08], [4.49, 8.96, 13.385], [4.735, 9.194, 8.932], [2.235, 7.484, 11.247], [6.748, 2.186, 5.387], [0.678, 0.776, 11.264], [2.865, 2.581, 6.39], [6.34, 3.605, 7.498], [8.898, 7.745, 6.312], [1.711, 3.65, 5.953], [1.023, 4.974, 6.564], [5.766, 0.5, 7.153], [3.637, 6.642, 11.637], [8.0, 4.653, 12.022], [5.43, 6.338, 6.028], [4.28, 2.982, 5.75], [6.624, 2.575, 11.098], [6.027, 9.98, 8.404], [9.657, 0.68, 8.084], [9.825, 2.886, 11.311], [5.428, 6.012, 7.644], [2.886, 7.628, 7.88], [1.308, 4.886, 8.166], [3.825, 5.022, 11.455], [1.698, 6.395, 10.176], [9.919, 5.189, 6.372], [6.489, 0.35, 9.708], [0.33, 10.447, 13.634], [6.574, 5.019, 8.28], [10.076, 2.051, 8.878], [5.82, 3.424, 5.957], [1.75, 2.799, 10.178], [5.676, 1.297, 10.751], [4.706, 0.786, 14.714], [1.351, 0.878, 12.758], [6.456, 7.503, 5.599], [4.258, 1.805, 10.157], [9.939, 5.261, 10.294], [7.07, 8.876, 7.813], [1.139, 7.84, 12.306], [6.625, 4.167, 11.28], [6.584, 4.906, 9.856], [9.565, 4.424, 11.63], [4.396, 0.134, 13.326], [10.812, 10.422, 15.271], [3.097, 2.569, 7.989], [2.08, 8.963, 5.793], [1.762, 10.338, 6.624], [2.645, 7.499, 6.275], [8.332, 1.097, 7.273], [2.472, 10.2, 8.068], [7.482, 9.965, 5.453], [10.321, 6.966, 8.323], [2.628, 8.764, 10.312], [4.007, 6.961, 5.586], [0.568, 5.842, 9.249], [2.87, 0.414, 12.768], [2.395, 1.121, 5.869], [9.478, 10.082, 9.212], [3.802, 4.379, 9.948], [0.201, 0.15, 6.953], [9.241, 6.435, 7.202], [7.943, 5.784, 7.893], [0.322, 2.082, 10.311], [3.154, 8.936, 8.801], [5.208, 6.214, 19.73], [3.229, 2.9, 9.544], [5.884, 4.93, 5.301], [6.604, 4.948, 22.424], [6.607, 8.449, 22.417], [9.132, 1.455, 22.618], [11.475, 8.528, 20.39], [9.129, 8.453, 22.615], [5.348, 1.448, 24.001], [1.829, 1.247, 20.198], [10.598, 4.951, 24.013], [3.878, 8.445, 22.608], [7.116, 4.772, 15.758], [3.724, 1.492, 19.377], [1.357, 1.461, 22.419], [10.399, 4.846, 13.003], [2.652, 7.013, 20.848], [5.349, 4.946, 24.006], [10.872, 2.372, 17.482], [1.812, 5.204, 17.089], [6.638, 3.2, 24.381], [11.302, 6.848, 16.446], [1.354, 4.949, 22.43], [10.598, 8.452, 24.002], [9.128, 6.384, 18.929], [1.169, 4.822, 20.277], [4.198, 3.194, 24.435], [5.185, 3.74, 17.479], [8.056, 3.197, 20.835], [1.39, 10.203, 24.364], [2.647, 5.219, 18.956], [2.766, 10.199, 22.896], [1.356, 8.447, 22.419], [3.882, 1.452, 22.61], [4.199, 10.196, 24.422], [2.272, 8.443, 18.699], [9.166, 1.585, 20.237], [6.616, 4.877, 20.348], [4.798, 8.164, 17.794], [9.448, 6.706, 24.434], [10.601, 1.452, 24.004], [6.609, 1.459, 22.422], [2.762, 3.199, 22.909], [10.654, 6.57, 20.43], [6.637, 10.2, 24.368], [2.339, 3.195, 17.512], [8.014, 6.701, 22.906], [3.85, 3.479, 19.038], [9.129, 4.952, 22.627], [1.21, 2.378, 13.424], [4.199, 6.701, 24.432], [4.125, 7.991, 19.81], [8.017, 10.203, 22.905], [9.113, 1.729, 18.268], [10.866, 2.841, 19.947], [5.789, 1.025, 20.25], [6.256, 1.198, 18.405], [5.347, 8.446, 23.996], [2.762, 6.696, 22.909], [9.451, 10.202, 24.433], [0.894, 8.598, 17.225], [1.388, 6.703, 24.38], [8.014, 3.202, 22.911], [5.432, 3.234, 20.266], [8.089, 7.147, 17.462], [7.739, 10.696, 20.576], [10.591, 4.923, 18.366], [7.979, 6.397, 20.573], [5.141, 9.642, 20.097], [10.077, 8.359, 18.756], [2.632, 3.308, 20.778], [9.45, 3.201, 24.44], [6.638, 6.7, 24.373], [1.39, 3.198, 24.383], [3.878, 4.948, 22.624], [1.504, 4.171, 13.892], [10.515, 1.4, 15.805], [7.618, 4.62, 18.522], [1.328, 0.833, 18.246], [7.822, 9.718, 17.89], [7.313, 8.01, 13.109], [9.488, 9.019, 11.354], [3.585, 6.023, 16.375], [9.795, 9.331, 15.945], [1.741, 9.847, 15.834], [0.586, 4.068, 15.741], [7.018, 3.46, 17.072], [2.561, 9.952, 20.814], [8.911, 6.585, 15.109], [10.575, 10.517, 20.457], [5.606, 7.459, 13.513], [5.905, 7.604, 15.432], [5.328, 6.535, 16.999], [2.708, 4.236, 12.284], [3.93, 0.315, 17.034]]}, "run_times": ["melt and quench of 2 cells with the learned potential PET-MAD, 64 runs (164 atoms): 2,436 to 5,922 s each on 4 vCPUs (AMD EPYC, Intel Xeon).", "r²SCAN relaxation, 127 runs (164 atoms): 134 to 1,048 s each on 16 vCPUs (AMD EPYC, Intel Xeon).", "HSE06 single point, 4 runs (164 atoms): 400 to 877 s each on 16 vCPUs (AMD EPYC, Intel Xeon)."]}